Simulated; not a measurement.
{"material": "amorphous SiO₂/largely crystalline HfO₂ with an oxide layer of 75% Sn and 25% W", "family": "dipole layers between amorphous silica and largely crystalline hafnia", "design": {"dopant": "Sn", "codopant": "W", "share": 25}, "added_cations_1e14_per_cm2": {"Sn": 5.44, "W": 1.81}, "method": "Learned potentials made this structure. NEP89 quenched the two films, and PET-MAD relaxed them, and then, with every mass set to 25 u, melted the middle of the stack at 5000 K, held it at 3200 K for 4.5 ps, cooled it to 1400 K in 9 ps and then to 100 K, and relaxed it. r²SCAN in our DFT code at 500 eV (PAW, Γ point, dipole correction) then relaxed it for up to 12 steps, towards 0.12 eV/Å. Atoms tagged 0 stayed where the potentials put them, and those tagged 2 moved as one body. The undoped stacks' and crystalline oxides' values were calculated beforehand in our DFT code, with the same PAW files. A threshold shift is the vacuum step of a blank, which is the same stack with a layer of HfO₂, less this stack's.", "check_against_measurements": {"summary": "This method missed its check against measured shifts twice. At first, against the stack with no layer, only three of La, Al, Y, Mg and Sc had the right sign, where four were asked. The blank was brought in after that, and Ti, Ta, Sr and three lanthanides were tried, the last with Y standing in for them in the melt. Differences between layers were then 0.32 V off (root mean square), where 0.25 was allowed and predicting no change gives 0.44. Against the blank, ten of the 11 shifts were too negative, and two of the three measured as positive weren't reproduced. The most negative shift was about twice the largest reported for it, and for the four new elements with negative measured shifts, differences were no better than predicting none. So the check supports a large change's direction, and not its size. Most measured doses are unknown, and two values are inferred from abstracts. The other elements, and the gap, thickness and energy, are unchecked.", "properties": {"threshold shift": {"bar": "missed, with differences between layers 0.32 V off, where 0.25 was allowed and predicting no change gives 0.44, and two of three measured positive shifts not reproduced", "least_change_taken_as_resolved": "0.75 V"}}}, "limits": "There is no silicon channel, gate metal or fixed charge, and the layer was put at the interface by hand. The potentials have no explicit long-range electrostatics. PET-MAD's energies favour large dipoles more than r²SCAN's do, so it probably exaggerates differences between layers. The slab's free faces can set its gap. The melt's height is fixed by an assumed volume for each oxide, which the added thickness mostly repeats.", "zero_of_the_shifts": "The blank only adds HfO₂ to HfO₂, which should shift nothing, yet its vacuum step lies 0.26 ± 0.05 V from that of the stack with no layer, for an unknown cause. So the zero of these shifts is unsure by about that much, and those from the blank were mostly more negative than the measured ones. This layer's mean shift is negative from the blank and positive from the stack with no layer, so the calculation doesn't show which way it moves a threshold.", "cells": 116, "threshold_shift_V": {"mean": -0.111, "standard_error": 0.076}, "added_thickness_angstrom": {"mean": 3.193, "standard_error": 0.025}, "slab_gap_r2SCAN_plus_HSE06_opening_eV": {"mean": 3.585, "standard_error": 0.06}, "energy_per_cation_from_crystalline_oxide_eV": {"mean": 0.638, "standard_error": 0.033}, "single_cells_shifts_V": [1.64, -1.36, -0.5, -1.17, 1.51, 0.35, -0.83, -0.6, 0.12, -0.7, -0.13, -0.47, -0.75, -0.03, 0.57, -0.68, -0.47, 0.23, 1.6, -1.48, -0.4, 1.04, -0.14, 2.23, -0.55, 0.25, 0.01, -1.15, -1.49, -0.15, 0.72, -0.81, -1.48, 0.13, 0.21, -0.86, -0.53, -0.26, 1.36, 1.74, 0.6, 0.05, 0.24, -0.07, -0.92, -0.39, 0.32, 0.64, -0.76, -0.07, -0.62, 0.28, 0.52, 0.7, -0.12, 1.02, -0.35, -0.72, -0.22, 0.77, 0.03, 0.32, -0.66, 0.28, 0.11, -0.86, -1.04, -2.61, -0.27, -0.22, -2.11, 0.51, -0.27, -0.62, -0.6, -0.74, 0.79, -0.97, -0.95, 0.98, 0.02, -1.29, -0.94, 0.4, 0.83, -1.64, 0.28, -0.46, -0.3, -0.98, -0.44, -0.44, 0.52, 1.25, 0.68, 0.02, 0.83, 0.1, 0.12, -0.11, 0.38, -0.79, 0.54, 0.95, -0.98, -0.02, -0.55, -0.53, -0.13, -0.86, 1.14, 0.57, -0.56, 0.94, -0.11, -0.05], "report": "Means over 116 cells, each ± its standard error. Learned potentials melted, quenched and relaxed them, and r²SCAN relaxed their middles further.\nLeft out: 12 because the gap was under 0.2 eV.\nThreshold shift from the blank: −0.11 ± 0.08 V. Single cells scatter by 0.82 V, with quartiles of −0.66, −0.12 and +0.39 V.\nThat is a dipole of −0.04 ± 0.03 D for each added cation, counted positive where the hafnia's side is positive.\nFrom the stack with no layer, the shift would be +0.15 ± 0.08 V. The check against measurements didn't settle which zero is better. The two zeros give opposite signs here.\nFormal ionic charges on the same atoms, with no electronic screening, would give −0.96 ± 0.38 V from the blank.\nIn 3 of the cells, HSE06 at fixed atoms moves the shift by −0.03 ± 0.04 V. That isn't included.\nNo measured shift was compared for Sn.\nNo measured shift was compared for W.\nSn: effective coordination number 4.8, with Sn–O bonds of 2.02 Å. Of its oxygens, 33% also bind Si and 50% Hf. Its depths have a standard deviation of 2.1 Å.\nW: effective coordination number 4.4, with W–O bonds of 1.83 Å. Of its oxygens, 12% also bind Si and 50% Hf. Its depths have a standard deviation of 1.5 Å.\nAgainst the stack with no layer, Si–O–Si bridges change by −1.3 ± 0.2 a cell, and oxygens on just one Si by +2.8 ± 0.4. Against the blank, whose HfO₂ itself opens about two bridges, they change by +0.7 ± 0.2 and −1.4 ± 0.4.\nCells with an O–O bond: 4.\nThickness added to the stack with no layer: +3.19 ± 0.02 Å. The melt was held 3.12 Å taller, by an assumed 43.0 Å³ for each added cation with its oxygen, so this thickness mostly repeats an input.\nGap of the whole slab: 3.58 ± 0.06 eV, against 5.09 in the blank. It is r²SCAN's mean of 2.54 eV, plus the 1.04 eV that HSE06 adds in 3 of the cells.\nIn r²SCAN the highest filled state lies 95% on O, with 35% in the two unmelted outer layers. In r²SCAN the lowest empty state lies 51% on O, 26% on Sn, 18% on W, with 1% in the two unmelted outer layers. A state's shares are as our DFT code divides it among the atoms, and another division would give other shares.\nEnergy to take in a cation from SnO₂ (space group 136, relaxed in r²SCAN in VASP) and WO₃ (space group 14, relaxed in r²SCAN in VASP): +0.64 ± 0.03 eV. It includes what the fast quench leaves in the glass.\nr²SCAN's root mean square force on the melted atoms was 0.23 eV/Å before it relaxed them. The largest force left in a cell has a median of 0.10 eV/Å, and is at most 3.19.", "run_times": ["melt and quench of 2 cells with the learned potential PET-MAD, 64 runs (170 atoms): 2,104 to 5,144 s each on 4 vCPUs (AMD EPYC, Intel Xeon).", "r²SCAN relaxation in our DFT code, 128 runs (170 atoms): 124 to 938 s each on 16 vCPUs (AMD EPYC, Intel Xeon).", "HSE06 single point in our DFT code, 3 runs (170 atoms): 432 to 1,078 s each on 16 vCPUs (AMD EPYC, Intel Xeon)."]}